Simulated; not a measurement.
{"formula": "Nb2P4O15", "space_group": "P2_1", "property": "surface energy and band edges", "of": {"face": "(1 0 -2)", "terminations": ["O (out of NbO2), with O at 0.45 Å, NbO at 1.02 Å, NbO (out of NbO2) at 1.17 Å and O at 1.29 Å beneath it as cut", "O (out of NbO2), with O at 0.45 Å, NbO at 1.02 Å, NbO (out of NbO2) at 1.17 Å and O at 1.29 Å beneath it as cut"]}, "method": {"name": "r²SCAN on a slab", "program": "dft"}, "notes": ["The cut isn't flat, but goes round some atoms.", "The cut breaks 6.9 Nb–O (2.02 to 2.06 Å) bonds per nm², for the two new faces together.", "The slab's two sides end in the same planes, but their atoms may lie differently, so its energy and stress are their means, and any pair of numbers has one for each.", "The slab is bare and stoichiometric. A learned potential (PET-OMat) chose its cut and starting positions, from which r²SCAN relaxed it.", "The remaining notes are on the crystal's structure and ground state.", "In a wide-gap oxide of Ti, V, Nb, Ta, Mo or W, the gap in r²SCAN is typically 0 to 15% below the measured edge of absorption, by our tests."], "caution": "Some of these results are doubtful; see the notes after them.", "structure": {"cell": {"a": 8.435, "b": 6.649, "c": 10.951, "beta": 105.79}, "sites": [["Nb", "2a", 0.1961, 0, 0.4017], ["Nb", "2a", 0.2158, 0.9766, 0.8975], ["P", "2a", 0.1732, 0.6731, 0.1432], ["P", "2a", 0.1901, 0.2971, 0.6577], ["P", "2a", 0.413, 0.6149, 0.6113], ["P", "2a", 0.4163, 0.3512, 0.1456], ["O", "2a", 0.0153, 0.5566, 0.094], ["O", "2a", 0.0355, 0.4152, 0.5983], ["O", "2a", 0.1606, 0.2149, 0.3159], ["O", "2a", 0.1707, 0.809, 0.7769], ["O", "2a", 0.1735, 0.809, 0.2534], ["O", "2a", 0.1993, 0.2271, 0.7909], ["O", "2a", 0.2193, 0.1273, 0.5739], ["O", "2a", 0.2218, 0.7826, 0.0376], ["O", "2a", 0.2815, 0.7108, 0.5113], ["O", "2a", 0.3089, 0.1986, 0.0661], ["O", "2a", 0.319, 0.5193, 0.1975], ["O", "2a", 0.3451, 0.4425, 0.6823], ["O", "2a", 0.4463, 0.0215, 0.4294], ["O", "2a", 0.464, 0.957, 0.9143], ["O", "2a", 0.4818, 0.7692, 0.7213]], "relaxed_in": "r²SCAN", "starting_structure": "a calculated one from the Materials Project", "slab": {"atoms": 126, "thickness_A": 15.3, "surface_cell": {"a": 6.65, "b": 17.43, "gamma": 90.0}}}, "values": {"mean_surface_energy_J_per_m2": null, "ionisation_energy_eV": null, "electron_affinity_eV": null}, "ground_state": {"method": "r²SCAN", "program": "dft", "energy_above_hull_meV_per_atom": 15, "magnetic_order": "none"}, "notes_on_the_results": {"notes": ["More than 3.5 Å below the face, neighbouring atoms move 1.0 Å against each other as the slab relaxes, so it may no longer be a piece of this crystal. So its figures are unreliable, and none is given as a value.", "The remaining notes are on the crystal's structure and ground state.", "The crystal's relaxation began in space group P1 with 42 atoms in the primitive cell, and ended within 0.03 Å of the higher symmetry of space group P2_1."], "on_the_method": {"known_error": "None applies, since it gives no value."}}, "run_times": {"this_property": ["The learned potential PET-OMat, first guess at the structure, which DFT may not use (42 atoms): 24 s on 4 vCPUs (AMD EPYC).", "The learned potential PET-OMat, screening and relaxations of candidate slabs, 3 runs (at most 128 atoms): from 3.0 min (1 face) to 21 min (14 faces) on 16 vCPUs (Intel Xeon), summing to 28 min.", "r²SCAN relaxation in a fixed cell, 6 runs (cell with vacuum): from 30 s (42 atoms, 6 k-points, 8 steps) to 4.5 min (126 atoms, 3 k-points, 26 steps) on 16 vCPUs (AMD EPYC), summing to 10 min.", "r²SCAN single point, 9 runs: from 17 s (42 atoms, 24 k-points) to 97 s (126 atoms, 8 k-points, cell with vacuum) on 16 vCPUs (AMD EPYC), summing to 5.8 min.", "r²SCAN single point, 2 runs (42 atoms, 4 k-points, cell with vacuum): 32 to 35 s each on 4 vCPUs (AMD EPYC).", "r²SCAN single point with band energies, 4 runs: from 11 s (42 atoms, 12 k-points, bands at 1 k-point) to 1.8 min (84 atoms, 12 k-points, bands at 20 k-points, cell with vacuum) on 16 vCPUs (AMD EPYC), summing to 4.1 min.", "HSE06 single point with band energies (42 atoms, 12 k-points, bands at 1 k-point): 52 s on 16 vCPUs (AMD EPYC).", "HSE06 single point, 2 runs (42 atoms, 4 k-points, cell with vacuum): 35 to 36 s each on 16 vCPUs (AMD EPYC).", "Together these used 14 vCPU-hours.", "These runs were for 4 cuts of its faces together."]}}